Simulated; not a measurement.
{"formula": "NH4Co(HCO2)Cl2", "space_group": "C2/c", "property": "altermagnetism and spin splitting", "method": {"name": "r²SCAN+U+rVV10 (U = 2.3 eV on Co)", "program": "dft", "known_error": "Its classing of a given order agreed with a second analysis for all 137 antiferromagnets in our tests, and r²SCAN overstated the largest splitting by 40% in the one metal that we set against photoemission (Yang et al., arXiv:2405.12575)."}, "notes": ["These values belong to the calculated collinear order, which may well not be the real one, and another order would have others.", "A mean splitting is over a k-mesh with points where symmetry allows no splitting, which in our tests made it typically 5% too low, and can hide most of a small one.", "The remaining notes are on the crystal's structure and ground state.", "In our tests on oxides, the gap in r²SCAN with a U missed measured ones by 0.5 eV on average, and was about as often too wide as too narrow.", "r²SCAN+U+rVV10 can choose the wrong magnetic order, or give one to a crystal that really has none."], "caution": "Some of these results are doubtful; see the notes after them.", "structure": {"cell": {"a": 7.564, "b": 11.293, "c": 6.82, "beta": 108.15}, "sites": [["N", "4e", 0, 0.3223, 0.25], ["H", "4e", 0, 0.6767, 0.25], ["H", "8f", 0.0191, 0.2698, 0.3797], ["H", "8f", 0.1127, 0.3763, 0.2677], ["Co", "4a", 0, 0, 0], ["C", "4e", 0, 0.7739, 0.25], ["O", "8f", 0.0137, 0.1762, 0.5901], ["Cl", "8f", 0.2347, 0.0443, 0.3315]], "relaxed_in": "r²SCAN+U+rVV10 (U = 2.3 eV on Co)", "starting_structure": "a calculated one from the Materials Project"}, "values": {"is_altermagnet": true, "largest_spin_moment_within_a_sphere_μB": 2.59, "wave_type": "d", "mean_splitting_in_the_top_1_eV_of_filled_states_eV": 0.029, "mean_splitting_in_the_bottom_1_eV_of_empty_states_eV": 0.016, "largest_splitting_in_those_filled_states_eV": 0.14, "is_clearly_below_other_sorts_of_order": false, "best_other_order_less_best_altermagnet_meV_per_magnetic_atom": 0.0}, "ground_state": {"method": "r²SCAN+U+rVV10", "program": "dft", "energy_above_hull_meV_per_atom": 51, "magnetic_order": "antiferromagnetic"}, "notes_on_the_results": {"notes": ["In the calculated order, spins are opposed in all of the Co–Co pairs at 3.41 Å. The real crystal's pattern can be another.", "It is an altermagnet, of d-wave type. No translation or inversion takes one spin's atoms to the other's, but a twofold rotation does. So the two spins' bands are split, with a sign that changes across two surfaces through Γ. Of the orders that were searched, the best that isn't an altermagnet lies within 0.5 meV per Co of it, which is too close to rank. That compares the best order of each sort on the structure and k-points of the search's rougher runs, and so leaves out what each gains by relaxing. The two oppose about the same shares of the near pairs of spins, so a list of orders by those shares may show them as one. An order that alternates from cell to cell is no altermagnet. For each of the 5 distinct ways to double the cell, the one that is most like this order was also run, with no atom moved from this order's own relaxed structure. The lowest of those, which alternates across the (010) planes, lies within 0.5 meV per Co of it, which is too close to rank. The energy that is given for the best other order counts the lowest of the doubled cells too.", "The splittings leave out spin–orbit coupling, and are between each band and the same band of the other spin at its k-point. The largest splitting found in the top 1 eV of the filled states is 0.14 eV, between −0.25 and −0.11 eV from the valence top, at a point near k = (0.08, 0.5, 0.33). Bands are paired in order of energy, which understates a splitting where they cross. Here k is in the reciprocal axes of the conventional cell."]}, "run_times": {"this_property": ["r²SCAN+U+rVV10 single point, 6 runs (spin-polarised): from 19 s (24 atoms, 96 k-points) to 64 s (48 atoms, 48 k-points) on 16 vCPUs (AMD EPYC), summing to 4.1 min."]}}